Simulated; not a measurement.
{"formula": "Ti2Pd2GaBi", "space_group": "I-42d", "property": "effective masses", "method": {"name": "r²SCAN without spin–orbit coupling or phonons, as the bare bands' conductivity masses, averaged over each edge's carriers at 300 K", "program": "The DFT code and BoltzTraP2 26.3.1", "known_error": "In our tests against HSE06 with spin–orbit coupling, r²SCAN's mean masses were 8% off for the electrons of 12 semiconductors and 13% off for the holes of nine, which were mostly too light."}, "notes": ["A carrier's mass is the harmonic mean over directions.", "The distance to the next band is the least at one k-point, among the states within 0.1 eV of the edge.", "The remaining notes are on the crystal's structure and ground state.", "Without spin–orbit coupling, the gap in r²SCAN of a compound of Pb, Bi or Po can be far wider than the real one, as it is in PbTe and Bi₂Te₃."], "values": {"electron_mass_mₑ": 1.0, "electron_masses_by_direction_mₑ": {"in the ab plane": 0.88, "along c": 1.6}, "electron_density_of_states_mass_mₑ": 1.1, "effective_density_of_conduction_states_at_300_K_per_cm3": 2.9e+19, "conduction_bottom_at": "Γ", "distance_to_the_next_conduction_band_eV": 0.0, "hole_mass_mₑ": 1.4, "hole_masses_by_direction_mₑ": {"in the ab plane": 1.4, "along c": 1.4}, "hole_density_of_states_mass_mₑ": 4.0, "effective_density_of_valence_states_at_300_K_per_cm3": 2e+20, "valence_top_at": "Γ", "distance_to_the_next_valence_band_eV": 0.0}, "structure": {"cell": {"a": 6.145, "c": 12.204}, "sites": [["Ti", "8c", 0, 0, 0.2426], ["Pd", "8d", 0.2318, 0.25, 0.125], ["Ga", "4a", 0, 0, 0], ["Bi", "4b", 0, 0, 0.5]], "relaxed_in": "r²SCAN", "starting_structure": "a calculated one from the Open Quantum Materials Database"}, "ground_state": {"method": "r²SCAN", "program": "dft", "energy_above_hull_meV_per_atom": 36, "magnetic_order": "none"}, "run_times": {"this_property": ["r²SCAN single point with band energies (12 atoms, 5×5×5 k-mesh, bands at 30 k-points): 20 s on 4 vCPUs (AMD EPYC).", "r²SCAN single point with band energies, 5 runs (12 atoms, 5×5×5 k-mesh): from 21 s (bands at 169 k-points) to 34 s (bands at 320 k-points) on 16 vCPUs (AMD EPYC), summing to 2.4 min.", "BoltzTraP2, band interpolation and Boltzmann transport (12 atoms, 10 bands, 685 irreducible k-points): 23 s on 4 vCPUs (AMD EPYC).", "Together these used 41 vCPU-minutes."]}}